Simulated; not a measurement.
{"formula": "Y2NiRuO6", "space_group": "P2_1/c", "property": "refractive index and optical absorption", "method": {"name": "r²SCAN+U by independent particles, moved to HSE06's gap, without excitons, local fields, phonons or spin–orbit coupling", "program": "dft", "known_error": "We have no test on magnets, and in our tests on 54 other crystals with direct gaps over 1.2 eV, it missed the refractive index measured below the gap by 3% on average."}, "notes": ["The onsets share the error of HSE06's gap. In our tests on 44 magnetic insulators of 3d metals, HSE06 missed the measured gap, mostly an edge of absorption, by 0.7 eV on average, and was usually too wide.", "Coordinates of k are in the reciprocal axes of the conventional cell.", "The remaining notes are on the crystal's structure and ground state.", "r²SCAN+U can choose the wrong magnetic order, or give one to a crystal that really has none."], "caution": "Some of these results are doubtful; see the notes after them.", "structure": {"cell": {"a": 5.251, "b": 5.737, "c": 9.182, "beta": 125.24}, "sites": [["Y", "4e", 0.2216, 0.0795, 0.7495], ["Ni", "2a", 0, 0, 0], ["Ru", "2d", 0.5, 0, 0.5], ["O", "4e", 0.1286, 0.1899, 0.443], ["O", "4e", 0.2591, 0.6949, 0.4392], ["O", "4e", 0.3779, 0.0429, 0.2562]], "relaxed_in": "r²SCAN+U (U = 2.4 eV on Ni)", "starting_structure": "a calculated one from the Materials Project"}, "values": {"refractive_index_at_long_wavelengths": 2.32, "electronic_permittivity": 5.39, "refractive_index_at_589_nm": 2.6, "refractive_index_at_589_nm_by_polarisation": {"at 5° from a": 2.23, "along b": 2.61, "nearly perpendicular to the ab plane": 2.94}, "birefringence_at_long_wavelengths": 0.086, "birefringence_at_589_nm": 0.713, "abbe_number": null, "onset_of_direct_absorption_at_1_per_μm_eV": 1.94, "onset_above_band_gap_eV": 0.11, "onset_of_direct_absorption_at_10_per_μm_eV": 2.06, "direct_absorption_at_589_nm_per_μm": 14, "efficiency_of_an_ideal_solar_cell_0.5_μm_thick_by_direct_absorption_percent": 16.4}, "ground_state": {"method": "r²SCAN+U", "program": "dft", "energy_above_hull_meV_per_atom": 12, "magnetic_order": "ferrimagnetic"}, "notes_on_the_results": {"notes": ["Every transition is moved up by 1.43 eV, which makes the least direct gap 1.89 eV, as in HSE06. The band gap in HSE06 is 1.83 eV, and without phonons nothing is absorbed between the two.", "The transition across r²SCAN+U's least direct gap, at a point near k = (0.5, 0.45, −1), is forbidden or nearly so: its Kane energy 2|p|²/m is under 0.01 eV. No transition at that point up to 3.0 eV higher has a mean Kane energy of 1 eV.", "The polarisations' onsets lie close together: their spread, from where one reaches 1 per μm to where all do, is 0.03 eV.", "Up to 9 eV, the mean ε₂, smoothed by 0.1 eV, has 5 peaks, of which the lowest in energy and the most prominent are 2.4 at 2.1 eV, 2.9 at 3.7 eV, 3.1 at 4.9 eV and 4.9 at 6.4 eV.", "Light of 589 nm lies above the direct gap, so the index there is the real part of a complex one, which we haven't tested and which can change fast with the wavelength. The mean index doesn't rise from 656 nm to 486, where it is 2.63 and 2.16, so it has no Abbe number.", "Sunlight (AM1.5G) offers 18.7 mA/cm² above the band gap of 1.83 eV, of which a film 500 nm thick on a mirror, with no reflection at its front, absorbs 11.7 by direct transitions. With only the radiative loss of a perfect absorber with that gap, a film's efficiency would be 16.4%. That is as uncertain as the absorption near the edge.", "The shift exceeds the gap that it corrects, so the strength of the absorption near the edge is uncertain. Where that absorption is strong, the index is uncertain too, even at long wavelengths. In a magnet one shift for all transitions is crude, and those within an ion's own shell, which colour many such crystals, are missing.", "HSE06 can hold up moments and open a false gap in a compound of a 4d or 5d metal that is really a metal, as many ruthenates and molybdates are.", "The remaining notes are on the crystal's structure and ground state.", "The crystal has moments on Ru, which has no U, and in our tests on such compounds the gap in r²SCAN+U was typically a third of HSE06's.", "The ground state leaves out spin–orbit coupling, which is strong on Ru, and can change or remove the moments, and with them the order and any gap."]}, "run_times": {"this_property": ["HSE06 single point with band energies (20 atoms, 36 k-points, bands at 10 k-points, spin-polarised): 78 s on 16 vCPUs (AMD EPYC).", "r²SCAN+U single point with independent-particle optics, 2 runs (20 atoms, 192 k-points, spin-polarised): 56 s (1 k-point for the optics, 63 empty bands) and 27 min (93 empty bands, k·p interpolation between the k-points) on 16 vCPUs (AMD EPYC).", "Together these used 7.7 vCPU-hours."]}}